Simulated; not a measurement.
{"formula": "Ba2InZrO6", "space_group": "P4/mmm", "property": "magnetic ground state among collinear orders", "method": {"name": "r²SCAN", "program": "dft", "known_error": "On oxides and halides that come out as metals without a U in our tests, it told rightly whether a magnet has a net moment or is an antiferromagnet in 25 of 44, and gave moments to 32 of 38 that have no magnetic order. Its competing phases and elements may have used any of our builds. Put on one zero, their energies agreed within 0.13 meV per atom in nine of ten, but about one magnetic run in fifty ended in another state."}, "notes": ["The moments are spins alone, and a site's is that within a sphere whose radius is about 0.4 of its atom's shortest bond.", "A label such as O1 counts that element's sites, in the structure's order.", "r²SCAN can give a metal moments that are too large, or that the real one lacks, and can choose the wrong order."], "caution": "Some of these results are doubtful; see the notes after them.", "values": {"magnetic_order": "ferromagnetic", "kind_of_order_is_decided_in_this_method": true, "net_moment_μB_per_formula_unit": 0.98, "magnetisation_T": 0.076, "site_moments_μB": {"O1": 0.09, "O2": 0.25, "O3": 0.16}, "spin_polarisation_at_fermi_level_percent": -90, "list_of_orders": [{"order": "parallel spins", "energy_meV_per_magnetic_atom": 0}, {"order": "no moments", "energy_meV_per_magnetic_atom": 6.7}, {"order": "another order (0.2 μB on only half of the O)", "energy_meV_per_magnetic_atom": 6.8}]}, "structure": {"cell": {"a": 4.219, "c": 8.438}, "sites": [["Ba", "2g", 0, 0, 0.2433], ["In", "1c", 0.5, 0.5, 0], ["Zr", "1d", 0.5, 0.5, 0.5], ["O", "2e", 0, 0.5, 0.5], ["O", "2f", 0, 0.5, 0], ["O", "2h", 0.5, 0.5, 0.2552]], "relaxed_in": "r²SCAN", "starting_structure": "a calculated one from the Alexandria database"}, "ground_state": {"method": "r²SCAN", "program": "dft", "energy_above_hull_meV_per_atom": 68}, "notes_on_the_results": {"notes": ["By their coarse meshes of k-points, the list's energies can be several meV off.", "The polarisation is averaged over about 0.1 eV, and is negative since it favours the minority spin.", "This is the lowest state found from 11 collinear starts. The list's distances and energies, per magnetic atom, are from rougher runs with fewer k-points, on the structure relaxed from parallel spins. With the two compared states relaxed and with the full k-points, the best other state lies 9.5 meV per magnetic atom higher. The atoms that count as magnetic here are 2/3 of the O.", "The majority spin has a gap of 4.03 eV, with the Fermi level within 0.05 eV of its lower edge. The crystal's carriers and moments are those of holes in its anions' p bands. A functional without exact exchange spreads such holes too far, and so can a hybrid on the same symmetric structure. A real crystal would probably trap them, on single anions or in bonds between two, and not be a magnetic metal."]}}